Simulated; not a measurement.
{"formula": "W7Mo", "space_group": "Im-3m", "property": "dilute substitutional solute", "of": {"solute": "Ni"}, "method": {"name": "r²SCAN supercell, relaxed in a fixed cell and corrected for its strain", "program": "dft", "known_error": "In pure non-magnetic metals, plain r²SCAN missed 22 measured heats of solution by 0.13 eV on average and up to 0.5, 32 changes of volume by 0.6 Å³ and up to 3.8, with transition metals' the worst, and 18 bindings with a vacancy by 0.07 eV and up to 0.2, and all three heats at saturation were 0.3 to 0.7 eV too high; no compound was checked."}, "notes": ["One atom of Ni took the place of one of Mo or W in a supercell of 64 atoms that repeats every 11.0 Å, and the atoms were relaxed in the fixed cell. Each of three unlike sites was calculated.", "No site between the atoms was calculated. Each relaxation kept its starting symmetry, so a lower form with less would have been missed. Zero-point motion and the entropy of vibrations are left out.", "An element's sites are numbered in the order in which the structure lists them.", "The values leave out spin–orbit coupling."], "values": {"replaces": "Mo", "heat_of_solution_from_its_element_eV": 1.21, "chemical_potential_of_the_replaced_atom_for_that_heat_from_its_element_eV": -0.02, "heat_of_solution_at_saturation_eV": 1.3, "change_of_volume_Å3_per_solute_atom": -3.9}, "structure": {"cell": {"a": 6.336}, "sites": [["W", "6b", 0, 0.5, 0.5], ["W", "8c", 0.25, 0.25, 0.25], ["Mo", "2a", 0, 0, 0]], "relaxed_in": "r²SCAN", "starting_structure": "an ordered model of a disordered alloy, made by putting other elements into a structure from the Materials Project or the Crystallography Open Database and relaxing it with the learned potential PET-OMat"}, "ground_state": {"method": "r²SCAN", "program": "dft", "energy_above_hull_meV_per_atom": 8, "magnetic_order": "none"}, "notes_on_the_results": {"notes": ["Its heat of solution on Mo is 1.21 eV, counted from ferromagnetic fcc Ni (space group Fm-3m). That is for the growth of the host that favours the solute most, with a chemical potential, counted from the element at 0 K, of −0.02 eV for Mo, in equilibrium with elemental W. It would be 1.24 eV on W2 and 1.27 eV on W1, in the growth that favours each. At saturation the heat on Mo is 1.30 eV, with chemical potentials, counted from the elements at 0 K, of −0.09 eV for Ni and −0.02 eV for Mo, in equilibrium with elemental W and solid WNi₃ (structure by analogy). That heat depends on how stable solid WNi₃ really is, for which only a predicted structure was used. The higher that is, the less dissolves.", "Relaxing moves the nearest atoms: 14 W by 0.02 Å inwards on average. By the cell's stress and the host's bulk modulus, each atom of Ni would shrink the crystal by 3.9 Å³, or 25% of a mean atom's volume. The Ni has next to no moment.", "The remaining notes are on the crystal's structure and ground state.", "The crystal lies 8 meV per atom above another structure of this formula, one from Alexandria in space group R-3m."]}, "run_times": {"this_property": ["Choice of a supercell: 2 s on 16 vCPUs (AMD EPYC).", "r²SCAN single point, 8 runs: from 11 s (8 atoms, 12×12×12 k-mesh) to 5.2 min (64 atoms, 6×6×6 k-mesh) on 4 vCPUs, summing to 17 min.", "r²SCAN single point (64 atoms, 6×6×6 k-mesh): 84 s on 16 vCPUs (AMD EPYC).", "r²SCAN relaxation in a fixed cell, 6 runs (64 atoms, 3×3×3 k-mesh): from 32 s (3 steps) to 3.1 min (spin-polarised, 5 steps) on 4 vCPUs, summing to 10 min.", "r²SCAN relaxation in a fixed cell, 3 runs (64 atoms, 3×3×3 k-mesh): from 4 s (4 steps) to 5 s (spin-polarised, 5 steps) on one H100 GPU, summing to 14 s.", "r²SCAN relaxation in a fixed cell, 3 runs (64 atoms, 3×3×3 k-mesh): from 18 s (4 steps) to 67 s (spin-polarised, 5 steps) on 16 vCPUs (AMD EPYC), summing to 2.3 min.", "Together these used 2.8 vCPU-hours and 14 s of an H100.", "Its runs, timed or not, include those on the perfect crystal, but not any shared ones behind its elements' energies and its competing phases."]}}